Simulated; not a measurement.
{"formula": "CuBrCl", "space_group": "Cmc2_1", "property": "band gap", "method": {"name": "HSE06, without phonons or spin–orbit coupling", "program": "dft", "known_error": "In our tests on 44 magnetic insulators of 3d metals, HSE06 missed the measured gap, mostly an edge of absorption, by 0.7 eV on average, and was usually too wide."}, "notes": ["Whether the gap is direct is judged in the zone of the magnetic cell, which is 4 times as large as the crystal's primitive cell and folds its bands.", "The remaining notes are on the crystal's structure and ground state.", "r²SCAN+rVV10 can choose the wrong magnetic order, or give one to a crystal that really has none."], "caution": "The crystal's structure or ground state is in some doubt; see the notes after the results.", "values": {"band_gap_eV": 2.4, "gap_type": "indirect, but nearly direct", "least_direct_gap_eV": 2.43, "sizes_of_the_largest_moments_within_atomic_spheres_μB": {"Cu": 0.6, "Br": 0.17, "Cl": 0.13}}, "structure": {"cell": {"a": 3.379, "b": 6.971, "c": 11.801}, "sites": [["Cu", "4a", 0, 0.1496, 0], ["Br", "4a", 0, 0.2268, 0.3741], ["Cl", "4a", 0, 0.4593, 0.6134]], "relaxed_in": "r²SCAN+rVV10", "starting_structure": "a calculated one, made by putting other elements into a structure from the Materials Project or the Crystallography Open Database and relaxing it with the learned potential PET-OMat"}, "ground_state": {"method": "r²SCAN+rVV10", "program": "dft", "energy_above_hull_meV_per_atom": 5, "band_gap_eV": 0.95, "magnetic_order": "antiferromagnetic"}, "notes_on_the_results": {"notes": ["The remaining notes are on the crystal's structure and ground state.", "The crystal's relaxation moved far from the starting structure.", "A non-collinear magnetic order, of which none was calculated, is likely to be lower.", "In its magnetic order, a distortion shifts atoms by up to 0.02 Å, which is averaged out in the structure that is given."]}, "run_times": {"this_property": ["HSE06 single point with band energies (24 atoms, 20 k-points, bands at 9 k-points, spin-polarised): 2.2 min on 32 vCPUs (Intel Xeon)."]}}